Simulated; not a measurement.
{"formula": "SrSbF", "space_group": "P2_1/m", "property": "Bader charges", "method": {"name": "r²SCAN+rVV10, with Bader's analysis of the density", "program": "our DFT code", "known_error": "In our tests on over 100 crystals, our DFT code's and VASP's mean charges of an element differed by 0.01 e in the median, and by about 0.3 e at most, in perchlorates, where our DFT code's match a calculation with all the electrons."}, "notes": ["A Bader charge is not an oxidation state: in a salt it's usually smaller, and in an alloy it also counts how the atoms share the space.", "Our own script averages the atoms' charges, and gives any maximum of the density on a bond between two like atoms of a non-metal or metalloid to those atoms.", "Electrons between the atoms, as in an electride, count as an atom's unless the density has a maximum there.", "The values leave out spin–orbit coupling."], "values": {"mean_charges_e": {"Sr": 1.58, "Sb": -0.7, "F": -0.88}, "mean_basin_volumes_Å3": {"Sr": 18.9, "Sb": 38.6, "F": 17.4}}, "structure": {"cell": {"a": 4.359, "b": 4.393, "c": 7.833, "beta": 91.63}, "sites": [["Sr", "2e", 0.2426, 0.25, 0.3371], ["Sb", "2e", 0.7274, 0.25, 0.9999], ["F", "2e", 0.7514, 0.25, 0.5005]], "relaxed_in": "r²SCAN+rVV10", "starting_structure": "a calculated one from the Alexandria database"}, "ground_state": {"method": "r²SCAN+rVV10", "program": "our DFT code", "energy_above_hull_meV_per_atom": 75, "magnetic_order": "none"}, "run_times": {"this_property": ["Our DFT code, r²SCAN+rVV10 single point with Bader charges (6 atoms, 576 k-points): 11 s on 16 vCPUs (AMD EPYC)."]}}